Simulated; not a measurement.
{"formula": "K3(CO3)F", "space_group": "R-3c", "property": "relaxed structure and formation energy", "method": {"name": "r²SCAN", "program": "dft", "known_error": "On oxides and halides in our tests, it missed measured formation enthalpies by 0.07 eV per atom and volumes by 1% on average. Its competing phases and elements may have used one too. Put on one zero, their energies agreed within 0.13 meV per atom in nine of ten, but about one magnetic run in fifty ended in another state."}, "notes": ["A learned potential took the relaxation's first steps, and DFT finished it. No distortion of lower symmetry was looked for, except any that an order of spins or orbitals brings, so the crystal may be unstable against one.", "The hull is built from a list of measured and predicted phases of these elements, in the same method. Most of those were relaxed by a learned potential and then loosely by DFT, which in a few left the potential's cell as it was.", "The formation energy is relative to bcc K, graphite, O₂ molecules and F₂ molecules.", "Our list of phases has no other structure of this formula, so none was compared.", "The gap in r²SCAN is typically 20 to 30% too narrow, by our tests."], "structure": {"cell": {"a": 7.421, "c": 16.106}, "sites": [["K", "18e", 0.4305, 0, 0.25], ["C", "6a", 0, 0, 0.25], ["O", "18e", 0.8254, 0, 0.25], ["F", "6b", 0, 0, 0]], "relaxed_in": "r²SCAN", "before_relaxation": {"source": "a measured one from the Crystallography Open Database", "space_group": "R-3c", "cell": {"a": 7.418, "c": 16.392}, "sites": [["K", "18e", 0.4331, 0, 0.25], ["C", "6a", 0, 0, 0.25], ["O", "18e", 0.8263, 0, 0.25], ["F", "6b", 0, 0, 0]]}}, "values": {"formation_energy_eV_per_atom": -2.165, "energy_above_hull_meV_per_atom": 3, "cohesive_energy_eV_per_atom": 4.61, "band_gap_eV": 4.68, "gap_is_direct": true, "least_direct_gap_eV": 4.68, "density_g_per_cm3": 2.55, "volume_Å3_per_atom": 16.0, "magnetic_order": "none", "dimensions_of_bonding": 3, "is_polar": false, "nearest_neighbours_Å": {"C–O": 1.3, "K–F": 2.58}, "neighbours": {"K": "2 F at 2.58 Å and 5 O (2 at 2.78, 2 at 2.87 and 1 at 2.93 Å)", "C": "3 O at 1.30 Å", "O": "1 C at 1.30 Å and 5 K (2 at 2.78, 2 at 2.87 and 1 at 2.93 Å)", "F": "6 K at 2.58 Å"}, "shortest_distances_of_other_pairs_Å": {"K–C": 3.19, "K–K": 3.47}, "lowest_mixture_of_other_formulas": [{"formula": "K2CO3", "space_group": "P2_1/c", "share_of_atoms": 0.75, "formation_energy_eV_per_atom": -1.914, "structure_is_from": "the Materials Project"}, {"formula": "KF", "space_group": "Fm-3m", "share_of_atoms": 0.25, "formation_energy_eV_per_atom": -2.929, "structure_is_from": "the Materials Project"}], "energy_above_that_mixture_meV_per_atom": 3}, "measured": ["Measured at an unlisted temperature: a = 7.418 Å and c = 16.392 Å (Zeitschrift für Naturforschung B 45, 943, 1990; COD 7222940). The relaxed volume is 1.7% smaller. In the measured cell, the relaxed fractional coordinates put every atom within 0.02 Å of its measured place.", "Measured: volume 16.27 Å³/atom (diffraction)."], "notes_on_the_results": {"notes": ["The relaxed crystal is itself among the listed phases, one from the Materials Project, and the Materials Project or the COD lists a sample in its space group.", "No moments survive from a start with parallel spins.", "The band gap is direct, at Γ."]}, "run_times": {"relaxation_and_ground_state": ["r²SCAN single point, 2 runs (16 atoms): 9 s (50 k-points, spin-polarised) and 11 s (175 k-points) on 4 vCPUs (AMD EPYC).", "r²SCAN relaxation (16 atoms, 50 k-points, 5 steps): 11 s on 4 vCPUs (AMD EPYC).", "r²SCAN single point with band energies, 2 runs (16 atoms, 50 k-points): 5 s (bands at 3 k-points) and 10 s (bands at 32 k-points) on 4 vCPUs (AMD EPYC).", "Together these used 3.1 vCPU-minutes."]}}